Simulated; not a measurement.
{"title": "HCl breaking the Si–O back bond of (*O)₂SiF₂, on amorphous SiO₂ with 4.1 OH per nm², at site 2", "sort": "cleavage of a back bond", "process": "chemical etching, by neutral molecules or atoms in a vacuum, with no ions, light or solvent", "equation": "(*O)₂SiF₂ + HCl(g) → (*O)SiClF₂ + *OH", "notation": "A star marks an atom that is bound to the rest of the solid, a dot a dangling bond, and (g) one molecule or atom in the gas.", "surface": "amorphous SiO₂ with 4.1 OH per nm². On the reacting Si atom, F and F took the place of OH and OH. The values are those of this slab's site 2 alone, and a glass's other sites can differ widely, even with the same formula.", "molecules": ["HCl, hydrogen chloride"], "series": [{"series": "A molecule breaks one of a surface atom's bonds (the proton's relay: none; the surface: amorphous SiO₂ with 4.1 OH per nm²; the site: 2; the bond: to *O (a back bond); the atom's end groups: F₂; the atom's bonds to the solid: 2)", "what_changes": "the etchant", "here": "HCl"}, {"series": "A molecule breaks one of a surface atom's bonds (the etchant: HCl; the proton's relay: none; the surface: amorphous SiO₂ with 4.1 OH per nm²; the site: 2; the bond: to *O (a back bond); the atom's bonds to the solid: 2)", "what_changes": "the atom's end groups", "here": "F₂"}, {"series": "A molecule breaks one of a surface atom's bonds (the etchant: HCl; the proton's relay: none; the atom's end groups: F₂; the atom's bonds to the solid: 2; the kind of bond: one to the solid)", "what_changes": "the surface and its site", "here": "amorphous SiO₂ with 4.1 OH per nm²; site 2; (*O)₂SiF₂; bond to *O (a back bond)"}, {"series": "A molecule breaks one of a surface atom's bonds (the etchant: HCl; the proton's relay: none; the surface: amorphous SiO₂ with 4.1 OH per nm²; the site: 2; the atom's end groups at first: F₂; the kind of bond: one to the solid; the earlier steps' gas: HF)", "what_changes": "the number of earlier steps on that atom", "here": "0, (*O)₂SiF₂, bond to *O (a back bond)"}], "method": {"slab": "The slab was cut from a glass that the learned potential PET-MAD-S 1.6 quenched from the melt, and that r²SCAN+rVV10 relaxed to zero stress. Its lower part is held, and the cut bonds there are capped with H or OH. That potential chose which silanols to condense, and annealed the top, and r²SCAN+rVV10 then chose among several forms. For this record DFT relaxed all but the 34 held atoms of the slab's 99 (Si₂₉H₁₀O₅₈F₂), in a periodic cell of 12.05 by 12.04 Å at 91° (1.45 nm²) that is 25 Å high.", "dft": "Plane-wave PAW DFT, with a cutoff of 570 eV (around which the plane waves fade out), the Γ point alone, Gaussian smearing of 0.01 eV and a dipole correction. Each gas is one molecule in a box, at the same cutoff. Structures were converged on r²SCAN+rVV10's own forces, to 0.03 eV/Å unless a doubt says otherwise, by our optimiser, in which a learned potential only chooses the next point. Each energy is then a single point with a search for lower electronic states, magnetic ones included. The values in HSE06-D3(BJ), rev-vdW-DF2, RPBE and ωB97M-V are such single points on r²SCAN+rVV10's structures, and not those methods' own minima or saddles. RPBE has no dispersion term, so can put a state that dispersion binds, as it does a large adsorbed molecule, far too high.", "search": "Paths were searched with the potential PET-MAD (PET-MAD-S 1.6, learned from r²SCAN without spin), with D3(BJ) added. From 2 choices of reacting atoms it relaxed 181 poses with the bonds half made, tried to climb from 10 of them to saddles, and drove the bonds from 16 other starts, and found 17 paths, repeats included. 6 of the lowest paths were then tried in DFT. The record gives one that runs downhill from the gas if there is one, and otherwise the lowest, preferring those without side reactions. Each saddle has a negative curvature in DFT, and was followed down on both sides. A lower path, or another reaction altogether, may exist. Any barrier between the gas and the path's start wasn't searched for in DFT. Beside those counts, a second search from 28 new starts, with another learned potential, offered DFT two further paths. The lowest product was also sought by a second search, from new starts. DFT also relaxed an adsorbed form that was built from a like step's. That gave the adsorbed complex.", "clusters": "A value “on a cluster” is the slab's in ωB97M-V, plus the named method's less ωB97M-V's on H5ClF2O2Si2, which is cut from each structure around the reacting atoms, with H on its 4 cut bonds. A gas is its own cluster. Those runs are the DFT code's, all-electron and scalar-relativistic, with the functionals in x2c-TZVPPall with added diffuse functions, and with no counterpoise correction. CCSD(T) is on restricted Hartree–Fock orbitals, with a frozen core and frozen natural orbitals, in x2c-TZVPPall, and MP2 adds the step to x2c-QZVPPall with diffuse functions, without extrapolating. Whatever the cluster leaves out, such as most of a molecule's binding by dispersion, stays the hybrid's. As a test of the cut, the change from r²SCAN+rVV10 to ωB97M-V in the barrier differs by 0.08 eV between cluster and slab, or 5% of that value. The lowest product has a cluster of its own, around its reacting atoms and any other changed bonds, which is cut from the surface before the step too. No test of that cut is given.", "zero_point_terms": "They are harmonic, from the vibrations of 8 atoms at and around the reacting bonds, with all the others held.", "warnings": "The optimiser's points go through the program's interface for dynamics, which can warn of a trajectory's energy whenever the search jumps to an unrelated structure. A real change of electronic state at a given structure shows against its single point, and is then listed as a doubt."}, "known_errors": ["Where 17 saddles from the same search were set against experiments, mostly for small molecules on silicon and metals, r²SCAN+rVV10's energy from the gas was off by 0.38 eV on average (70% of their mean size), and too low in 16. Against seven measured activation energies of eliminations from silanes, halodisilanes and germanes in the gas, r²SCAN+rVV10 with zero-point terms was off by 0.18 eV on average (8%), and missed our mark on the changes between like reactions (0.28 eV off, or about 100% of their mean size). On those molecules ωB97M-V (7%) and CCSD(T) (5%) met our marks. The highest step of one atom's removal didn't predict the measured activation energies of eight whole etches of Si and SiO₂, and missed our mark. Three of those, all by halogens or their atoms, had a stage for which no path to a stable product was found, and the other five were off by 0.8 eV on average (about 80%).", "In a random 44 steps with a whole barrier, a harder search from another seed moved that by a mean 0.04 eV (3%), and lowered no highest saddle by over 0.05 eV, but in two it found only a barrier 0.3 or 0.5 eV (5 or 48%) higher. Of eight with a partial or stray path, it lowered one by 1.05 eV (75% of those barriers' mean). Of 11 with no barrier, it gave a saddle in one. ", "Energies are electronic ones, extrapolated to no smearing, with no zero-point, thermal or entropy terms and no spin–orbit coupling. They hold for this slab and coverage, and the slab's size wasn't varied for this case."], "doubts": ["This is one patch of 1.5 nm² of one glass, whose sites differ from each other and from other patches'. It has strained small rings, and hollows about 5 Å deep."], "reacting_bonds": {"mechanism_searched": "The reacting Si atom gains Cl, and the O atom from which it parts gains H.", "site_and_mechanism": "directly", "bonds_to_form": ["Si72–Cl100", "O70–H101"], "bonds_to_break": ["Cl100–H101", "Si72–O70"]}, "outcome": "One saddle was found on the path.", "values": [{"quantity": "barrier", "definition": "The energy of the saddle less that of the adsorbed complex. The path itself starts 0.19 eV above the latter, and no barrier between those two was calculated.", "eV": {"r²SCAN+rVV10": 1.5, "CCSD(T) on a cluster": 1.64, "HSE06-D3(BJ)": 1.5, "rev-vdW-DF2": 1.5, "RPBE": 1.66, "ωB97M-V": 1.53}, "agreement": "The slab's 4 methods with dispersion span 0.03 eV, or 2% of r²SCAN+rVV10's value.", "zero_point_term_to_add_eV": {"r²SCAN+rVV10": 0.01}}, {"quantity": "saddle's energy from the gas", "definition": "The energy of the saddle less that of the reactants apart. It's negative where the saddle lies below the gas's level.", "eV": {"r²SCAN+rVV10": 0.97, "CCSD(T) on a cluster": 1.22, "HSE06-D3(BJ)": 0.99, "rev-vdW-DF2": 1.01, "RPBE": 1.52, "ωB97M-V": 1.09}, "agreement": "The slab's 4 methods with dispersion agree on the sign, and span 0.12 eV, or 12% of r²SCAN+rVV10's value. RPBE, without dispersion, has the same sign as r²SCAN+rVV10.", "zero_point_term_to_add_eV": {"r²SCAN+rVV10": 0.07}}, {"quantity": "reverse barrier", "definition": "The energy of the saddle less that of the path's end.", "eV": {"r²SCAN+rVV10": 0.71, "CCSD(T) on a cluster": 0.88, "HSE06-D3(BJ)": 0.77, "rev-vdW-DF2": 0.73, "RPBE": 0.93, "ωB97M-V": 0.83}, "agreement": "The slab's 4 methods with dispersion span 0.12 eV, or 17% of r²SCAN+rVV10's value.", "zero_point_term_to_add_eV": {"r²SCAN+rVV10": -0.05}}, {"quantity": "adsorption energy", "definition": "The energy of the adsorbed complex less that of the reactants apart. It's negative where the gas binds, before it reacts. Only places near the reacting sites were searched.", "eV": {"r²SCAN+rVV10": -0.53, "CCSD(T) on a cluster": -0.43, "HSE06-D3(BJ)": -0.51, "rev-vdW-DF2": -0.49, "RPBE": -0.14, "ωB97M-V": -0.44}, "agreement": "The slab's 4 methods with dispersion agree on the sign, and span 0.09 eV, or 17% of r²SCAN+rVV10's value. RPBE, without dispersion, has the same sign as r²SCAN+rVV10.", "zero_point_term_to_add_eV": {"r²SCAN+rVV10": 0.06}}, {"quantity": "reaction energy", "definition": "The energy of the path's end less that of the reactants apart. It's negative where the step releases energy. The product is the minimum in which this path ends, and may not be the lowest.", "eV": {"r²SCAN+rVV10": 0.26, "CCSD(T) on a cluster": 0.33, "HSE06-D3(BJ)": 0.22, "rev-vdW-DF2": 0.28, "RPBE": 0.59, "ωB97M-V": 0.26}, "agreement": "The slab's 4 methods with dispersion agree on the sign, and span 0.06 eV, or 23% of r²SCAN+rVV10's value. RPBE, without dispersion, has the same sign as r²SCAN+rVV10.", "zero_point_term_to_add_eV": {"r²SCAN+rVV10": 0.12}}, {"quantity": "reaction energy to the lowest product found", "definition": "The same equation's energy, to the lowest product of a separate search over sites and conformers, which a learned potential proposed and DFT relaxed. No path to that product was calculated. This case's series take this value. Its route or site: directly. In it O60 is bonded to H101 and Si46; Si72 is bonded to F99, F98, O70 and Cl100; Cl100 is bonded to Si72; H101 is bonded to O60.", "eV": {"r²SCAN+rVV10": 0.02, "CCSD(T) on a cluster": 0.13, "HSE06-D3(BJ)": -0.04, "rev-vdW-DF2": -0.04, "RPBE": -0.09, "ωB97M-V": 0.04}, "agreement": "The slab's 4 methods with dispersion disagree on the sign, and span 0.08 eV."}], "rate_constants": {"about": "log₁₀ of rates in s⁻¹ over one saddle at one site, by harmonic transition-state theory. Each takes its method's energies, and r²SCAN+rVV10's quantum vibrations of the atoms that the zero-point terms cover, with those under 50 cm⁻¹ raised to that. The spread is that of the methods with dispersion. It isn't the whole error, since tunnelling, other paths, anharmonic motion and the other atoms' entropy are left out. None is given where a barrier is too low for the theory, or from a molecule that the method binds by under 3kT. They haven't been checked against measurements, and aren't rates of growth or etching.", "tables": [{"of": "From the gas over the saddle. It's for a free site and an ideal gas at 1 Torr, and holds while adsorbed molecules mostly desorb again. None is given where they would mostly fill the site.", "rates": [{"celsius": 25, "log10_per_second": {"r²SCAN+rVV10": -15.2, "CCSD(T) on a cluster": -19.3, "HSE06-D3(BJ)": -15.6, "rev-vdW-DF2": -15.8, "RPBE": -24.5, "ωB97M-V": -17.2}, "spread_in_decades": 4.1}, {"celsius": 250, "log10_per_second": {"r²SCAN+rVV10": -7.7, "CCSD(T) on a cluster": -10.1, "HSE06-D3(BJ)": -8.0, "rev-vdW-DF2": -8.1, "RPBE": -13.1, "ωB97M-V": -8.9}, "spread_in_decades": 2.4}, {"celsius": 600, "log10_per_second": {"r²SCAN+rVV10": -3.7, "CCSD(T) on a cluster": -5.1, "HSE06-D3(BJ)": -3.8, "rev-vdW-DF2": -3.9, "RPBE": -6.9, "ωB97M-V": -4.4}, "spread_in_decades": 1.4}]}, {"of": "From the adsorbed complex over the saddle. The molecule can desorb instead, so this doesn't rank gases by how readily they react.", "rates": [{"celsius": 25, "log10_per_second": {"r²SCAN+rVV10": -13.4, "CCSD(T) on a cluster": -15.7, "HSE06-D3(BJ)": -13.4, "rev-vdW-DF2": -13.3, "RPBE": -16.1, "ωB97M-V": -13.8}, "spread_in_decades": 2.4}, {"celsius": 250, "log10_per_second": {"r²SCAN+rVV10": -2.4, "CCSD(T) on a cluster": -3.7, "HSE06-D3(BJ)": -2.4, "rev-vdW-DF2": -2.3, "RPBE": null, "ωB97M-V": -2.6}, "spread_in_decades": 1.4}, {"celsius": 600, "log10_per_second": {"r²SCAN+rVV10": 3.5, "CCSD(T) on a cluster": 2.7, "HSE06-D3(BJ)": 3.5, "rev-vdW-DF2": 3.5, "RPBE": null, "ωB97M-V": 3.4}, "spread_in_decades": 0.8}]}, {"of": "Backwards from the path's end over the saddle.", "rates": [{"celsius": 25, "log10_per_second": {"r²SCAN+rVV10": 0.9, "CCSD(T) on a cluster": -2.0, "HSE06-D3(BJ)": -0.1, "rev-vdW-DF2": 0.7, "RPBE": -2.8, "ωB97M-V": -1.1}, "spread_in_decades": 2.9}, {"celsius": 250, "log10_per_second": {"r²SCAN+rVV10": 5.7, "CCSD(T) on a cluster": 4.0, "HSE06-D3(BJ)": 5.1, "rev-vdW-DF2": 5.5, "RPBE": 3.5, "ωB97M-V": 4.5}, "spread_in_decades": 1.7}, {"celsius": 600, "log10_per_second": {"r²SCAN+rVV10": 8.1, "CCSD(T) on a cluster": 7.1, "HSE06-D3(BJ)": 7.8, "rev-vdW-DF2": 8.0, "RPBE": 6.9, "ωB97M-V": 7.4}, "spread_in_decades": 1.0}]}]}, "notes": ["The search met a form of the surface 0.03 eV below the one that it began from, and energies count from the lower. A state that doesn't share that form may be too high by about as much."], "states": {"about": "All of these are r²SCAN+rVV10's, unless a key names another method. An atom's number is its place in the cell, and a bonded neighbour is any atom within about 1.3 times the sum of the covalent radii, which at a saddle can be a mere contact. Energies count from the surface before the step, with any arriving gas far away. An imaginary wavenumber is from DFT's curvature along a direction that the optimiser's model gave, so its size is a lower limit. Stiff vibrations are the harmonic ones above 1300 cm⁻¹, of the atoms around the reacting bonds alone. A slab's gap and edges are those of the whole thin slab at its k-points, surface states and underside included, so they aren't the material's own. Where a molecule has no bound empty level, its LUMO is a state of its box. The dipole is the whole cell's, and is positive where its positive end is on top.", "in_order": [{"state": "the surface before the step", "is": "a minimum", "lengths_Å": {"Si72–O70": 1.61}, "bonded_neighbours_Å": {"O70": "Si72 1.61, Si79 1.63", "Si72": "F99 1.58, F98 1.58, O60 1.59, O70 1.61"}, "bader_charges_e": {"O70": -1.67, "Si72": 3.38}, "gap_eV": {"r²SCAN+rVV10": 6.33, "HSE06-D3(BJ)": 7.45}, "band_edges_from_the_vacuum_eV": {"r²SCAN+rVV10": {"highest_filled": -8.3, "lowest_empty": -1.97}, "HSE06-D3(BJ)": {"highest_filled": -9.22, "lowest_empty": -1.78}}, "dipole_e_Å": -0.55, "angles_deg": {"Si72–O70–Si79": 125}}, {"state": "the arriving gas", "is": "a molecule of HCl", "lengths_Å": {"Cl100–H101": 1.28}, "stiff_vibrations_per_cm": [2973], "bonded_neighbours_Å": {"Cl100": "H101 1.28", "H101": "Cl100 1.28"}, "bader_charges_e": {"Cl100": -0.29, "H101": 0.29}, "homo_lumo_gap_eV": {"r²SCAN+rVV10": 7.77, "HSE06-D3(BJ)": 8.29}}, {"state": "the adsorbed complex", "is": "a minimum off the path, the lowest that was found with the gas whole, which may lie at another site", "energy_eV": -0.53, "lengths_Å": {"Cl100–H101": 1.33, "H101–O94": 1.65, "Cl100–H97": 2.34}, "stiff_vibrations_per_cm": [2244], "bonded_neighbours_Å": {"O94": "H95 0.96, Si74 1.63", "H97": "O96 0.96", "Cl100": "H101 1.33", "H101": "Cl100 1.33"}, "bader_charges_e": {"O94": -1.43, "H97": 0.63, "Cl100": -0.44, "H101": 0.43, "sum over the atoms from the gas": -0.01}, "gap_eV": {"r²SCAN+rVV10": 6.46, "HSE06-D3(BJ)": 7.6}, "dipole_e_Å": -0.69}, {"state": "the path's start", "is": "a minimum", "energy_eV": -0.34, "lengths_Å": {"Si72–Cl100": 5.27, "O70–H101": 3.09, "Cl100–H101": 1.3, "Si72–O70": 1.61}}, {"state": "the saddle", "is": "a saddle", "energy_eV": 0.97, "lengths_Å": {"Si72–Cl100": 2.57, "O70–H101": 1.05, "Cl100–H101": 1.78, "Si72–O70": 1.74}, "angles_deg": {"H101–Cl100–Si72": 57, "O70–Si72–Cl100": 71, "Cl100–H101–O70": 131, "Si72–O70–H101": 101}, "imaginary_wavenumber_per_cm": 183, "stiff_vibrations_per_cm": [2385], "bonded_neighbours_Å": {"O70": "H101 1.05, Si79 1.70, Si72 1.74", "Si72": "F99 1.57, F98 1.60, O60 1.59, O70 1.74, Cl100 2.57", "Cl100": "Si72 2.57", "H101": "O70 1.05"}, "bader_charges_e": {"O70": -1.58, "Si72": 3.34, "Cl100": -0.68, "H101": 0.64, "sum over the atoms from the gas": -0.04}, "gap_eV": {"r²SCAN+rVV10": 6.01, "HSE06-D3(BJ)": 6.88}, "dipole_e_Å": -0.44}, {"state": "the path's end", "is": "a minimum", "energy_eV": 0.26, "lengths_Å": {"Si72–Cl100": 2.02, "O70–H101": 0.96, "Cl100–H101": 2.67, "Si72–O70": 3.01}, "stiff_vibrations_per_cm": [3825], "bonded_neighbours_Å": {"O70": "H101 0.96, Si79 1.63", "Si72": "F99 1.57, F98 1.58, O60 1.60, Cl100 2.02", "Cl100": "Si72 2.02", "H101": "O70 0.96"}, "bader_charges_e": {"O70": -1.44, "Si72": 3.31, "Cl100": -0.76, "H101": 0.61, "sum over the atoms from the gas": -0.15}, "gap_eV": {"r²SCAN+rVV10": 6.42, "HSE06-D3(BJ)": 7.53}, "dipole_e_Å": -0.45}]}, "structures": {"about": "Positions in Å of the reacting groups and the atoms that hold them, with the vacuum along +z. The minima and saddles are r²SCAN+rVV10's. The slab is periodic in its plane, so two bonded atoms may be printed a cell apart.", "the path's start": "O60 7.99 5.93 13.03; O70 9.72 6.73 14.93; Si72 8.61 5.66 14.47; Si79 11.33 6.47 14.91; F98 9.34 4.26 14.48; F99 7.45 5.60 15.53; Cl100 10.27 9.94 17.05; H101 11.02 9.10 16.41", "the saddle": "O60 8.00 5.95 13.04; O70 9.82 6.62 15.07; Si72 8.47 5.67 14.53; Si79 11.49 6.32 14.95; F98 9.40 4.37 14.45; F99 7.37 5.18 15.53; Cl100 7.59 7.89 15.49; H101 9.33 7.49 15.40", "the path's end": "O60 7.74 5.94 13.08; O70 9.75 7.47 14.59; Si72 7.27 5.76 14.60; Si79 11.17 6.71 14.85; F98 8.41 4.98 15.35; F99 5.95 4.90 14.68; Cl100 6.83 7.42 15.65; H101 9.42 8.00 15.32"}, "run_times": ["r²SCAN+rVV10 relaxation, with the learned potential PET-MAD choosing the steps, 13 runs (99 to 101 atoms): 43 to 216 s each on 16 vCPUs (AMD EPYC, AMD EPYC 9755, Intel Xeon, Intel Xeon 6975P-C).", "r²SCAN+rVV10 single point, with a search for lower electronic states, 16 runs (99 to 101 atoms): 48 to 170 s each on 16 vCPUs (AMD EPYC, AMD EPYC 9755, Intel Xeon).", "search for the lowest product with the learned potential PET-MAD and D3(BJ) (101 atoms): 945 s on 16 vCPUs (AMD EPYC).", "search for the step's paths with the learned potential PET-MAD and D3(BJ) (101 atoms): 3,434 s on 16 vCPUs (AMD EPYC).", "starts for a second search with the learned potential PET-MAD and D3(BJ) (101 atoms): 492 s on 8 vCPUs (AMD EPYC).", "searches for saddles and their ends with a learned potential, and not DFT (101 atoms): 76 s on one shared H100.", "single points on a second search's paths with the learned potential PET-MAD and D3(BJ) (101 atoms): 287 s on 4 vCPUs (AMD EPYC).", "r²SCAN+rVV10 relaxation of a molecule in the DFT code, with the learned potential PET-MAD choosing the steps (2 atoms): 14 s on 8 vCPUs (AMD EPYC).", "r²SCAN+rVV10 single point of a molecule in the DFT code, with a search for lower electronic states (2 atoms): 14 s on 8 vCPUs (AMD EPYC).", "r²SCAN+rVV10 search for saddles and their ends in the DFT code, with the learned potential PET-MAD choosing the steps (101 atoms): 676 s on 16 vCPUs (AMD EPYC).", "first guesses at the step's saddles with the learned potential PET-MAD and D3(BJ) (101 atoms): 441 s on 16 vCPUs (AMD EPYC).", "relaxations with a learned potential, and not DFT (101 atoms): 51 s on one shared H100.", "checks of the proposed structures with the learned potential PET-MAD and D3(BJ) (101 atoms): 22 s on 8 vCPUs (AMD EPYC).", "rev-vdW-DF2 single point, with a search for lower electronic states, 2 runs (99 to 101 atoms): 73 to 87 s each on 16 vCPUs (AMD EPYC 9755, Intel Xeon).", "RPBE single point, with a search for lower electronic states, 2 runs (99 to 101 atoms): 25 to 33 s each on 16 vCPUs (AMD EPYC, AMD EPYC 9755).", "HSE06-D3(BJ) single point, with a search for lower electronic states (101 atoms): 12 s on one H200.", "ωB97M-V single point, with a search for lower electronic states (101 atoms): 33 s on one H200.", "rev-vdW-DF2 single point of a molecule in the DFT code, with a search for lower electronic states (2 atoms): 11 s on 8 vCPUs (AMD EPYC).", "RPBE single point of a molecule in the DFT code, with a search for lower electronic states (2 atoms): 6 s on 8 vCPUs (AMD EPYC).", "HSE06-D3(BJ) single point of a molecule in the DFT code, with a search for lower electronic states (2 atoms): 11 s on 8 vCPUs (AMD EPYC).", "ωB97M-V single point of a molecule in the DFT code, with a search for lower electronic states (2 atoms): 27 s on 8 vCPUs (AMD EPYC).", "HSE06-D3(BJ) single point, with a search for lower electronic states (99 atoms): 13 s on one H100.", "ωB97M-V single point, with a search for lower electronic states (99 atoms): 31 s on one H100.", "rev-vdW-DF2 single points on 3 structures in the DFT code, with a search for lower electronic states (101 atoms): 153 s on 16 vCPUs (AMD EPYC 9755).", "RPBE single points on 3 structures in the DFT code, with a search for lower electronic states (101 atoms): 134 s on 16 vCPUs (AMD EPYC 9755).", "HSE06-D3(BJ) single points on 3 structures in the DFT code, with a search for lower electronic states (101 atoms): 51 s on one H100.", "ωB97M-V single points on 3 structures in the DFT code, with a search for lower electronic states (101 atoms): 70 s on one H100.", "r²SCAN+rVV10 force constants by finite differences in the DFT code, 4 runs (99 to 101 atoms): 535 to 612 s each on 16 vCPUs (AMD EPYC, AMD EPYC 9755).", "r²SCAN+rVV10 force constants by finite differences in the DFT code (2 atoms): 23 s on 8 vCPUs (AMD EPYC).", "single points of a molecule or a capped cluster in HSE06-D3(BJ), ωB97M-V, r²SCAN+rVV10, in a triple-zeta basis, in the DFT code, 7 runs (2 to 12 atoms): 3 to 14 s each on 8 vCPUs (AMD EPYC, AMD EPYC 9755, Intel Xeon).", "CCSD(T) of a molecule or a capped cluster in a triple-zeta basis, with MP2 in a quadruple-zeta one, in the DFT code, 6 runs (10 to 12 atoms): 29 to 57 s each on 16 vCPUs (AMD EPYC 9755, Intel Xeon).", "CCSD(T) of a molecule or a capped cluster in a triple-zeta basis, with MP2 in a quadruple-zeta one, in the DFT code (2 atoms): 3 s on 8 vCPUs (AMD EPYC)."]}